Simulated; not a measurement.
{"material": "amorphous Si₄O₅N₂", "defect": "N vacancy", "method": "These results are calculated by density functional theory, in the hybrid HSE06 unless a key names another functional. The film is modelled by 6 periodic cells, with no surface, which were chosen from 32 for a low energy, a wide gap and few dangling bonds. First learned NEP potentials quenched them from the melt at about 4 K/ps and a chosen density, with springs against gas molecules, and the learned PET-MAD-S 1.6 annealed those. r²SCAN then aged each by keeping whichever of over 100 local disturbances lowered it, and r²SCAN+rVV10 relaxed it to zero stress. Plain r²SCAN then relaxed its atoms once more. Each site is a random N atom of a cell. The film only relaxes about the defect, and isn't melted or annealed with it. The search can move the defect by a bond or more, and to another place at each charge. Our plane-wave PAW DFT code relaxed each charge at fixed volume and spin, first in r²SCAN (500 eV) from distorted starts and from the neighbouring charges' structures, and then in HSE06 (450 eV) from the best of those, at the k-point (¼, ¼, ¼), with Γ too for the band edges. Spin–orbit coupling and zero-point motion are left out. Charged cells have Kumagai and Oba's correction, and vertical levels that of Gake et al., both in our own code, with the film's dielectric constants from perturbation theory in r²SCAN, at Γ in one to three of its cells.", "known_error": "In our tests, mostly on vacancies, H and main-group guests in oxides and nitrides, a site's thermodynamic level in HSE06 moved by 0.05 eV in VASP at the same structures (root mean square), by 0.2 in a cell four times as large, and by 0.2 with 60% more starts, which moved a mean of six sites by 0.1. Most hardly moved, and a few by 1 eV or more. Those starts moved HSE06's vertical levels by 0.4 eV, and formation energies in both HSE06 and r²SCAN by 0.2, apart from two sites in Si₃N₄. Where we compared them, HSE06's gaps of such cells lay from about 1.5 eV under measured ones (SiO₂ and AlN) to about 1 over (Nb₂O₅), so whether a level near an edge is in a real film's gap isn't settled.", "check_against_measurements": "We found no measured level of an identified defect in an amorphous nitride. In HSE06, eleven vertical levels in amorphous oxides were 0.9 eV from measured absorption, photoemission and detrapping energies (root mean square), which misses our bar of 0.6, though an absorption also has the attraction that these leave out. The error in a change was 1.2 eV, against 2.1 for predicting none. HSE06's thermodynamic levels in two silicate glasses failed against redox potentials in melts: under 80% of pairs were in order, and changes were worse than predicting none. A melt compensates each charge and these cells don't, and the errors follow the defect's charge, by about 1 eV for each unit.", "warnings": ["Some of these results are doubtful; see the notes after them."], "definitions": "A level is the Fermi level at which two relaxed charges are equal in energy, whatever barrier lies between them. A vertical level keeps the atoms of its first charge, and has no attraction between electron and hole. Each method's edges are its own highest filled and lowest empty levels of the same cell with nothing added. They can be tail states, and they and the film's own traps can lie on the miscoordinated atoms that a fast quench leaves. U is the level at which a charge gains an electron less that at which it loses one. It is given only at sites where every carrier is on or beside the defect, so its mean needn't be the difference of the mean levels. A carrier counts as spread if under about half of it lies in a sphere of 15 atoms' volume. So small a cell can't hold a shallow, hydrogen-like state. A state with no unpaired electron is spin-restricted. Each method has its own state of each charge, which is the lowest that it found, except that one with a spread carrier has to be 0.7 eV lower to count, and one with a carrier trapped elsewhere 0.5 eV. Charges that weren't tried can be lower, as the film itself can trap further carriers. A bond is any contact within 0.45 Å of the covalent radii's sum that no third atom bridges at over 80°. Formation energies have the Fermi level at the method's own valence edge, and exchange atoms with N₂ molecules. They leave out what the glass itself gained, where undoing the defect shows a gain. That as first relaxed is of the vacancy where it was made, with no search. An atom's spin or share is that in its Voronoi cell.", "charges_tried": ["+2", "+1", "0", "−1"], "charges_left_out_as_too_large_for_the_cell": ["+3"], "site": "1 of 6", "place_angstrom": [0.27, 7.25, 7.81], "bonds_of_the_N_that_was_there_in_r2scan": "Si at 1.70, Si at 1.72, Si at 1.73 Å", "the_host_cells_atoms_by_number_of_bonds_in_r2scan": {"N": {"3": 20}, "O": {"2": 50}, "Si": {"4": 40}}, "structure_before_relaxing_made_from_the_r2scan_host": {"lattice_angstrom": [[11.574, -0.04, 0.203], [-0.044, 11.236, -0.075], [0.204, -0.074, 11.599]], "positions_angstrom": {"N1": [2.67, 6.9, 1.96], "N2": [1.54, 3.91, 9.04], "N3": [3.67, 4.65, 10.01], "N4": [10.98, 0.37, 2.3], "N5": [0.62, 5.3, 3.11], "N6": [1.15, 5.14, 0.28], "N7": [6.5, 8.74, 4.16], "N8": [10.29, 5.96, 1.54], "N9": [2.75, 3.07, 4.61], "N10": [1.92, 1.65, 2.44], "N11": [7.87, 10.14, 11.27], "N12": [1.7, 2.28, 6.72], "N13": [1.36, 7.11, 5.52], "N14": [8.42, 1.54, 7.54], "N15": [3.26, 4.47, 2.18], "N16": [1.49, 9.8, 2.0], "N17": [11.43, 2.34, 4.51], "N18": [8.1, 7.32, 2.9], "N19": [2.43, 0.16, 0.03], "O20": [5.03, 6.6, 9.18], "O21": [5.14, 10.23, 11.0], "O22": [9.09, 9.21, 4.62], "O23": [10.49, 8.68, 2.41], "O24": [7.11, 7.86, 7.9], "O25": [2.79, 9.64, 9.6], "O26": [0.71, 4.52, 5.67], "O27": [4.56, 1.7, 6.12], "O28": [4.95, 10.43, 5.58], "O29": [8.1, 6.98, 5.73], "O30": [11.71, 1.29, 11.48], "O31": [6.52, 8.1, 10.41], "O32": [8.93, 1.25, 0.52], "O33": [4.67, 2.24, 2.72], "O34": [6.33, 2.94, 8.44], "O35": [5.36, 6.6, 2.75], "O36": [9.65, 4.29, 3.81], "O37": [0.66, 7.75, 0.39], "O38": [8.67, 1.97, 4.79], "O39": [6.57, 4.82, 10.17], "O40": [9.39, 6.57, 8.12], "O41": [7.19, 5.27, 7.56], "O42": [3.96, 11.08, 2.03], "O43": [6.07, 8.76, 1.37], "O44": [10.72, 8.95, 6.55], "O45": [6.19, 0.11, 3.42], "O46": [8.95, 7.99, 0.44], "O47": [11.11, 3.14, 2.02], "O48": [4.96, 9.07, 8.33], "O49": [9.83, 3.55, 6.44], "O50": [6.29, 0.99, 0.99], "O51": [2.81, 6.11, 7.8], "O52": [3.79, 3.86, 7.25], "O53": [8.78, 3.76, 8.95], "O54": [-0.03, 10.13, 4.14], "O55": [10.63, 6.48, 5.3], "O56": [3.46, 11.07, 7.55], "O57": [9.87, 8.58, 9.67], "O58": [10.29, 10.28, -0.01], "O59": [2.61, 8.63, 7.2], "O60": [1.62, 1.22, 9.22], "O61": [2.36, 2.65, 11.34], "O62": [7.38, 11.01, 5.55], "O63": [10.97, 2.32, 8.45], "O64": [6.02, 0.39, 7.92], "O65": [7.38, 1.24, 10.1], "O66": [10.99, 6.29, 10.4], "O67": [3.18, 8.76, 0.27], "O68": [9.99, 0.11, 6.04], "O69": [4.81, 6.0, 0.34], "Si70": [4.82, 0.29, 6.83], "Si71": [9.46, 7.47, 1.89], "Si72": [10.55, 7.19, 9.12], "Si73": [10.32, 9.93, 5.36], "Si74": [7.99, 6.66, 7.31], "Si75": [7.72, 0.6, 11.55], "Si76": [11.48, 6.28, 0.26], "Si77": [3.31, 2.71, 6.21], "Si78": [10.71, 4.64, 2.61], "Si79": [1.83, 5.39, 1.9], "Si80": [1.97, 8.3, 1.23], "Si81": [9.33, 9.21, 11.08], "Si82": [0.55, 5.83, 4.74], "Si83": [7.03, 1.47, 8.54], "Si84": [4.16, 6.0, 1.83], "Si85": [5.09, 5.49, 10.39], "Si86": [9.56, 2.81, 7.87], "Si87": [7.22, 4.23, 8.8], "Si88": [0.19, 1.89, 2.67], "Si89": [10.39, 0.54, 0.69], "Si90": [3.44, 9.58, 8.15], "Si91": [3.52, 10.02, 10.98], "Si92": [2.18, 4.1, 10.68], "Si93": [6.43, 7.84, 2.67], "Si94": [6.4, 9.29, 11.47], "Si95": [2.42, 0.09, 1.76], "Si96": [11.45, 9.98, 2.73], "Si97": [1.88, 7.21, 7.16], "Si98": [5.89, 7.92, 8.93], "Si99": [1.03, 2.44, 8.3], "Si100": [5.31, 0.81, 2.28], "Si101": [11.34, 7.48, 6.39], "Si102": [2.99, 4.64, 8.42], "Si103": [8.55, 0.85, 5.99], "Si104": [1.13, 3.0, 5.26], "Si105": [1.7, 1.26, 10.84], "Si106": [8.04, 8.01, 4.49], "Si107": [6.23, 10.35, 4.61], "Si108": [3.19, 2.88, 2.95], "Si109": [9.87, 3.07, 4.88]}}, "gap_in_hse06_ev": 5.95, "gap_in_r2scan_ev": 4.99, "levels": [{"charges": "+2/+1", "above_valence_edge_in_hse06_ev": 0.15, "below_conduction_edge_in_hse06_ev": 5.79, "above_valence_edge_in_r2scan_ev": -0.46}, {"charges": "+1/0", "above_valence_edge_in_hse06_ev": 2.58, "below_conduction_edge_in_hse06_ev": 3.36, "above_valence_edge_in_r2scan_ev": 1.8}, {"charges": "0/−1", "above_valence_edge_in_hse06_ev": 2.77, "below_conduction_edge_in_hse06_ev": 3.18, "above_valence_edge_in_r2scan_ev": 2.16}], "vertical_levels": [{"from_charge": "+2", "to_charge": "+1", "above_valence_edge_in_hse06_ev": 4.05, "below_conduction_edge_in_hse06_ev": 1.9}, {"from_charge": "+1", "to_charge": "0", "above_valence_edge_in_hse06_ev": 5.56, "below_conduction_edge_in_hse06_ev": 0.39}, {"from_charge": "0", "to_charge": "+1", "above_valence_edge_in_hse06_ev": 0.25, "below_conduction_edge_in_hse06_ev": 5.7}, {"from_charge": "0", "to_charge": "−1", "above_valence_edge_in_hse06_ev": 5.41, "below_conduction_edge_in_hse06_ev": 0.53}, {"from_charge": "−1", "to_charge": "0", "above_valence_edge_in_hse06_ev": 1.63, "below_conduction_edge_in_hse06_ev": 4.32}], "u_by_charge_in_hse06_ev": {"+1": 2.43, "0": 0.19}, "neutral_formation_energy_as_first_relaxed_in_hse06_ev": 3.68, "neutral_formation_energy_as_first_relaxed_in_r2scan_ev": 3.69, "states_in_hse06": [{"charge": "+2", "unpaired_electrons": 1, "carriers": "on or beside the defect", "lowest_of_the_charges_tried_at_fermi_levels": "below 0.15 eV", "formation_energy_in_hse06_ev": 0.83, "formation_energy_in_r2scan_ev": 2.28, "correction_included_in_hse06_ev": 1.14, "atoms_with_most_spin": [{"atom": "Si97", "spin": 0.72, "from_where_the_vacancy_was_made_angstrom": 2.9, "bonds": "O at 1.63, O at 1.63, N at 1.74 Å"}], "unpaired_electrons_tried_in_either_method": [1], "starts": {"HSE06": 1, "r²SCAN": 27}, "largest_force_ev_per_angstrom": 0.036, "relaxed_positions_of_atoms_that_moved_over_0.15_angstrom": {"N3": [3.59, 4.78, 9.93], "N4": [10.99, 0.31, 2.45], "N5": [0.69, 5.16, 3.0], "N11": [7.78, 10.18, 11.44], "N13": [1.71, 7.15, 5.17], "O22": [9.12, 9.07, 4.95], "O26": [0.65, 4.66, 5.62], "O27": [4.56, 1.84, 6.21], "O29": [8.15, 6.81, 5.69], "O44": [11.17, 8.83, 6.64], "O51": [2.42, 6.23, 7.72], "O52": [3.73, 4.08, 7.19], "O54": [0.02, 9.64, 4.27], "O55": [10.99, 6.91, 4.75], "O57": [9.6, 8.68, 9.74], "O59": [2.62, 8.7, 7.0], "Si72": [10.01, 7.19, 9.44], "Si73": [10.32, 9.82, 5.64], "Si81": [9.21, 9.29, 11.26], "Si82": [0.68, 5.85, 4.55], "Si97": [2.87, 7.17, 6.47], "Si101": [11.92, 8.09, 5.38], "Si102": [2.86, 4.8, 8.36]}}, {"charge": "+1", "unpaired_electrons": 0, "carriers": "on or beside the defect", "lowest_of_the_charges_tried_at_fermi_levels": "above 0.15 eV and below 2.58 eV", "formation_energy_in_hse06_ev": 0.98, "formation_energy_in_r2scan_ev": 1.82, "correction_included_in_hse06_ev": 0.31, "shortest_new_or_shortened_unbridged_contacts_between_the_films_cations": ["Si72–Si97 at 2.55 Å"], "unpaired_electrons_tried_in_either_method": [0, 2], "starts": {"HSE06": 1, "r²SCAN": 42}, "largest_force_ev_per_angstrom": 0.026, "relaxed_positions_of_atoms_that_moved_over_0.15_angstrom": {"N13": [0.79, 6.91, 6.04], "O20": [5.09, 6.45, 9.07], "O24": [7.24, 7.87, 8.07], "O26": [0.56, 4.42, 5.65], "O27": [4.52, 1.89, 6.35], "O28": [4.91, 10.64, 5.49], "O29": [8.07, 7.13, 5.74], "O31": [6.29, 8.12, 10.39], "O40": [9.77, 6.77, 7.71], "O41": [7.43, 5.33, 7.64], "O44": [10.59, 8.86, 6.57], "O48": [4.84, 8.85, 8.08], "O51": [2.4, 6.32, 8.22], "O52": [3.59, 4.2, 7.17], "O55": [10.41, 6.43, 5.0], "O59": [2.22, 8.73, 7.3], "Si72": [10.88, 7.41, 9.16], "Si77": [3.27, 2.88, 6.26], "Si82": [0.37, 5.76, 4.8], "Si97": [1.42, 7.36, 7.53], "Si101": [10.72, 7.29, 6.34], "Si102": [2.85, 4.78, 8.49]}}, {"charge": "0", "unpaired_electrons": 1, "carriers": "on or beside the defect", "lowest_of_the_charges_tried_at_fermi_levels": "above 2.58 eV and below 2.77 eV", "formation_energy_in_hse06_ev": 3.57, "formation_energy_in_r2scan_ev": 3.62, "shortest_new_or_shortened_unbridged_contacts_between_the_films_cations": ["Si72–Si101 at 2.45 Å"], "atoms_with_most_spin": [{"atom": "Si97", "spin": 0.73, "from_where_the_vacancy_was_made_angstrom": 2.8, "bonds": "O at 1.63, O at 1.63, N at 1.69 Å"}], "other_minima": [{"uncorrected_energy_over_this_in_hse06_ev": 0.12, "unpaired_electrons": 1}], "unpaired_electrons_tried_in_either_method": [1], "starts": {"HSE06": 2, "r²SCAN": 29}, "largest_force_ev_per_angstrom": 0.029, "relaxed_positions_of_atoms_that_moved_over_0.15_angstrom": {"N13": [1.4, 7.03, 5.66], "O22": [9.23, 8.98, 4.92], "O29": [8.0, 6.8, 5.69], "O40": [9.24, 6.45, 8.2], "O44": [11.15, 9.0, 6.7], "O51": [2.61, 6.22, 7.91], "O52": [3.71, 4.0, 7.22], "O55": [10.68, 6.51, 5.64], "O66": [11.1, 6.36, 10.29], "O68": [10.03, -0.01, 6.13], "Si73": [10.47, 9.82, 5.5], "Si97": [2.82, 7.12, 6.57], "Si101": [11.51, 7.43, 6.79]}}, {"charge": "−1", "unpaired_electrons": 0, "carriers": "on or beside the defect", "lowest_of_the_charges_tried_at_fermi_levels": "above 2.77 eV", "formation_energy_in_hse06_ev": 6.34, "formation_energy_in_r2scan_ev": 5.77, "correction_included_in_hse06_ev": 0.38, "N_atoms_that_moved_over_1.2_angstrom_and_may_have_moved_the_defect": 1, "shortest_new_or_shortened_unbridged_contacts_between_the_films_cations": ["Si97–Si101 at 2.27 Å", "Si72–Si101 at 2.39 Å"], "unpaired_electrons_tried_in_either_method": [0], "starts": {"HSE06": 1, "r²SCAN": 27}, "largest_force_ev_per_angstrom": 0.013, "relaxed_positions_of_atoms_that_moved_over_0.15_angstrom": {"N13": [2.34, 6.56, 5.11], "O22": [9.26, 8.98, 4.98], "O24": [7.05, 7.75, 7.81], "O25": [2.82, 9.59, 9.46], "O28": [5.0, 10.56, 5.48], "O29": [8.12, 6.77, 5.72], "O40": [9.17, 6.38, 8.3], "O41": [7.07, 5.14, 7.52], "O44": [11.15, 9.15, 6.85], "O48": [5.1, 9.17, 8.43], "O51": [2.68, 6.27, 7.92], "O52": [3.73, 4.0, 7.23], "O55": [11.18, 6.76, 5.68], "O57": [9.67, 8.58, 9.68], "O59": [3.1, 8.59, 6.89], "Si72": [10.37, 7.21, 9.06], "Si73": [10.51, 9.83, 5.55], "Si74": [7.91, 6.5, 7.29], "Si82": [0.87, 5.9, 4.81], "Si90": [3.58, 9.55, 8.04], "Si97": [2.28, 7.2, 6.62], "Si101": [11.63, 7.59, 7.08], "Si102": [2.93, 4.78, 8.42]}}], "notes_on_the_results": {"warnings": ["HSE06 often shares a hole between two O in silica, as at five of our six sites of Al there, where spin resonance finds it on one.", "In Si₃N₄, in both HSE06 and r²SCAN, a longer search lowered a few sites of defects in place of N by 2 eV or more, as the network rebonded about them, so these formation energies are the least settled."]}}